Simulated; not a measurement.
{"formula": "FeO", "space_group": "P2_1/m", "property": "the elastic constants, and the bulk, shear and Young's moduli", "method": {"name": "small strains, starting from the crystal as relaxed in r²SCAN+D3", "program": "our DFT code", "run_in": "r²SCAN+D3", "as_run": ["Our DFT code strained the relaxed crystal, in r²SCAN+D3."], "in_general": "The cell is strained slightly along each independent direction, its atoms are relaxed, and the elastic constants are read from the stresses, in the ground state's own method and magnetic order. The moduli are Hill's means for a dense polycrystal at 0 K. They say how a perfect crystal gives at first, and nothing of when it yields or breaks. Our DFT code, VASP or ABINIT gives the forces and stresses, and our own scripts fit the constants to them. Outside our DFT code they also relax the atoms, and they correct VASP's stress for its cutoff.", "caveats": ["The ground state's runs didn't search the filling of the open d or f shell, so a state of lower energy, perhaps with a gap, may have been missed.", "Real wüstite lacks some of its Fe. This is ideal FeO, starting from the slightly rhombohedral cell that was measured at 10 K."]}, "notes": ["Our DFT code strained the relaxed crystal, in r²SCAN+D3."], "caution": "Some of these results are doubtful; see the notes after them.", "values": {"bulk_modulus_in_GPa": null, "shear_modulus_in_GPa": null, "Young's_modulus_in_GPa": null}, "structure": {"cell": {"a": 3.013, "b": 2.927, "c": 4.333, "beta": 96.59}, "sites": [["Fe", "2e", 0.1987, 0.25, 0.2149], ["O", "2e", 0.2871, 0.25, 0.7272]], "relaxed_in": "r²SCAN+D3", "starting_structure": "a measured one from the Crystallography Open Database"}, "notes_on_the_results": {"notes": ["Stiffness: no reliable result. A strained cell lies 3.2 meV per atom lower than it would if its stress were linear in the strain, so the stresses give no reliable elastic constants. That can happen where a strain lets an open shell's orbitals or spins settle into another state, or where the crystal is near an instability.", "A linear fit to the stresses all the same gives, in GPa, C₁₁ = 348, C₁₂ = 162, C₁₃ = 149, C₂₂ = 344, C₂₃ = 127, C₃₃ = 305, C₄₄ = −69.6, C₅₅ = 78.6, C₆₆ = 57.1, C₁₅ = −1.2, C₂₅ = −11.0, C₃₅ = −4.0, C₄₆ = 72.5 (atoms relaxed under strains of about 2%, x along a and y in the plane of a and b). By those the crystal would be mechanically unstable. These numbers may be far off, and don't count as results."]}, "run_times": {"this_calculation": ["Our DFT code, r²SCAN+D3 relaxation in a fixed cell for the elastic constants, 9 runs (8 atoms, 4,048 k-points, spin-polarised): from 88 s (3 steps) to 17 min (6 steps) on 16 vCPUs, summing to 57 min.", "Our DFT code, r²SCAN+D3 single point for the elastic constants (8 atoms, 4,048 k-points, spin-polarised): 80 s on 16 vCPUs (Intel Xeon).", "Together these used 15 vCPU-hours."]}}